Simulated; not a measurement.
{"formula": "MgGa2Te4", "space_group": "I-4", "property": "relaxed structure and formation energy", "method": {"name": "r²SCAN+rVV10", "program": "dft", "known_error": "On compounds with a large volume per atom in our tests, it missed measured formation enthalpies by 0.06 eV per atom and volumes by 1.7% on average. Its competing phases and elements may have used one too. Put on one zero, their energies agreed within 0.13 meV per atom in nine of ten, but about one magnetic run in fifty ended in another state."}, "notes": ["A learned potential took the relaxation's first steps, and DFT finished it. No distortion of lower symmetry was looked for, except any that an order of spins or orbitals brings, so the crystal may be unstable against one.", "The values with spin–orbit coupling rest on a further run, with no atom moved. All the others leave it out.", "The hull is built from a list of measured and predicted phases of these elements, in the same method. Most of those were relaxed by a learned potential and then loosely by DFT, which in a few left the potential's cell as it was.", "A label such as Ga1 counts that element's sites, in the structure's order.", "The formation energy is relative to hcp Mg, α-Ga and trigonal Te.", "The gap in r²SCAN+rVV10 is typically 20 to 30% too narrow, by our tests.", "With spin–orbit coupling a gap in r²SCAN+rVV10 is usually too narrow, so it needn't be nearer the real one than the gap without."], "structure": {"cell": {"a": 6.17, "c": 11.737}, "sites": [["Mg", "2a", 0, 0, 0], ["Ga", "2b", 0, 0, 0.5], ["Ga", "2c", 0, 0.5, 0.25], ["Te", "8g", 0.2274, 0.2487, 0.6369]], "relaxed_in": "r²SCAN+rVV10", "before_relaxation": {"source": "a calculated one, made by putting other elements into a structure from the Materials Project or the Crystallography Open Database and relaxing it with the learned potential PET-OMat", "space_group": "I-4", "cell": {"a": 6.254, "c": 11.978}, "sites": [["Mg", "2a", 0, 0, 0], ["Ga", "2b", 0, 0, 0.5], ["Ga", "2c", 0, 0.5, 0.25], ["Te", "8g", 0.2283, 0.2486, 0.6364]]}}, "values": {"formation_energy_eV_per_atom": -0.572, "energy_above_hull_meV_per_atom": 0, "cohesive_energy_eV_per_atom": 3.13, "band_gap_eV": 1.75, "gap_is_direct": false, "least_direct_gap_eV": 2.08, "density_g_per_cm3": 5.01, "volume_Å3_per_atom": 31.91, "magnetic_order": "none", "formation_energy_with_spin_orbit_eV_per_atom": -0.565, "band_gap_with_spin_orbit_eV": 1.49, "least_direct_gap_with_spin_orbit_eV": 1.79, "dimensions_of_bonding": 3, "is_polar": false, "nearest_neighbours_Å": {"Ga–Te": 2.63, "Mg–Te": 2.8}, "neighbours": {"Mg": "4 Te at 2.80 Å [MgTe₄ tetrahedron]", "Ga1": "4 Te at 2.63 Å [GaTe₄ tetrahedron, angles 105 to 112°]", "Ga2": "4 Te at 2.64 Å [GaTe₄ tetrahedron, angles 105 to 120°]", "Te": "2 Ga at 2.63 and 2.64 Å and 1 Mg at 2.80 Å"}, "lowest_mixture_of_other_formulas": [{"formula": "Ga2Te3", "space_group": "Cc", "share_of_atoms": 0.714, "formation_energy_eV_per_atom": -0.382, "structure_is_from": "the Materials Project"}, {"formula": "MgTe", "space_group": "P6_3mc", "share_of_atoms": 0.286, "formation_energy_eV_per_atom": -1.029, "structure_is_from": "the Materials Project"}], "energy_above_that_mixture_meV_per_atom": -5}, "notes_on_the_results": {"notes": ["Through its 4 Te, Mg shares corners with 8 Ga. Through its 4 Te, each Ga shares corners with 4 Mg and 4 Ga (Ga–Te–Ga 108°).", "Learned potentials relaxed some other structures of this formula and put them higher, and DFT didn't calculate them. The nearest are in space groups Cccm and I422, and are estimated to lie about 135 and 165 meV per atom higher.", "The relaxed crystal is itself among the listed phases, one built by analogy with a form of ZnGa₂Te₄.", "No moments survive from a start with parallel spins.", "The band gap is indirect, from Γ to the zone-boundary point k = (0, 0, 1). The least direct gap lies at Γ. Here k is in the reciprocal axes of the conventional cell."]}, "run_times": {"relaxation_and_ground_state": ["r²SCAN+rVV10 single point, 3 runs (7 atoms): from 4 s (32 k-points) to 22 s (36 k-points, spin-polarised) on 4 vCPUs, summing to 35 s.", "r²SCAN+rVV10 relaxation (7 atoms, 36 k-points, 5 steps): 21 s on 4 vCPUs (Intel Xeon Platinum 8259CL).", "r²SCAN+rVV10 single point with band energies, 2 runs (7 atoms, 4×4×4 k-mesh): 11 s (bands at 62 k-points) and 19 s (bands at 46 k-points) on 4 vCPUs.", "r²SCAN+rVV10+SOC single point with band energies (7 atoms, 32 k-points, bands at 9 k-points): 9 s on 16 vCPUs (AMD EPYC).", "r²SCAN+rVV10+SOC single point with band energies (7 atoms, 32 k-points, with a search for the band edges over many further k-points): 24 s on 4 vCPUs (AMD EPYC).", "Together these used 9.7 vCPU-minutes."]}}